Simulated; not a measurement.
{"formula": "MgSeO3", "space_group": "Pnma", "property": "Seebeck coefficient against doping and temperature", "of": {"carriers": "electrons"}, "method": {"name": "Boltzmann equation at a constant relaxation time, on HSE06's bands with spin–orbit coupling, as our own script fitted them to its levels and r²SCAN's", "program": "The DFT code and BoltzTraP2 26.3.1"}, "notes": ["BoltzTraP2 interpolated the bands from 171 k-points that symmetry leaves distinct, and misses further points near the edges by about 1 meV.", "Each mass is that of one parabolic band with as many electrons and the same conductivity or Seebeck coefficient.", "The values without an axis are for grains of all orientations side by side.", "While one sign of carrier conducts, the coefficient depends on how the relaxation time changes with energy, and not on its length. The second set of values has scattering in proportion to the density of states, which in doped crystals missed measurements by more, nearly always falling short, and sometimes had the wrong sign.", "The highest power factor is sought among the dopings of 10¹⁷ to 10²¹ per cm³ that give the coefficient the carriers' own sign, and leave the Fermi level within 0.5 eV of the gap.", "Doping only moves the Fermi level in the static crystal's bands, which is crude at 10²¹ per cm³. Phonon drag and polarons are left out, and whether the crystal can be so doped or so heated isn't calculated.", "The remaining notes are on the crystal's structure and ground state.", "A real form can lie above another if it is made at high pressure or temperature. DFT can also misrank two forms, as r²SCAN puts rutile above anatase, and hcp Co above bcc.", "The gap in r²SCAN is typically 20 to 30% too narrow, by our tests."], "caution": "Some of these results are doubtful; see the notes after them.", "structure": {"cell": {"a": 5.933, "b": 7.663, "c": 5.004}, "sites": [["Mg", "4a", 0, 0, 0], ["Se", "4c", 0.0224, 0.25, 0.4819], ["O", "4c", 0.0691, 0.25, 0.8208], ["O", "8d", 0.1825, 0.0787, 0.3619]], "relaxed_in": "r²SCAN", "starting_structure": "a calculated one from the Materials Project"}, "values": {"net_doping_per_cm3": [1e+18, 1e+19, 1e+20, 1e+21], "seebeck_coefficient_microvolt_per_K": {"300 K": [-629, -431, -236, -74], "600 K": [-707, -508, -311, -126], "900 K": [-749, -551, -353, -161]}, "seebeck_coefficient_with_scattering_by_density_of_states_microvolt_per_K": {"300 K": [-594, -396, -205, -54], "600 K": [-671, -472, -276, -93], "900 K": [-709, -511, -313, -120]}, "seebeck_coefficient_by_axis_microvolt_per_K": {"a": {"300 K": [-633, -435, -240, -77], "600 K": [-713, -515, -318, -134], "900 K": [-759, -561, -363, -173]}, "b": {"300 K": [-623, -424, -230, -68], "600 K": [-697, -498, -301, -114], "900 K": [-734, -536, -338, -143]}, "c": {"300 K": [-643, -445, -249, -82], "600 K": [-723, -524, -327, -141], "900 K": [-769, -571, -373, -182]}}, "conductivity_over_relaxation_time_1e18_per_ohm_m_s": {"300 K": [0.019, 0.19, 1.9, 19], "600 K": [0.019, 0.19, 1.9, 19], "900 K": [0.018, 0.18, 1.8, 17]}, "conductivity_over_relaxation_time_by_axis_1e18_per_ohm_m_s": {"a": {"300 K": [0.015, 0.15, 1.5, 16], "600 K": [0.016, 0.16, 1.6, 16], "900 K": [0.016, 0.16, 1.6, 15]}, "b": {"300 K": [0.031, 0.31, 3.1, 29], "600 K": [0.029, 0.29, 2.9, 27], "900 K": [0.026, 0.26, 2.6, 23]}, "c": {"300 K": [0.011, 0.11, 1.1, 13], "600 K": [0.012, 0.12, 1.2, 13], "900 K": [0.012, 0.12, 1.3, 13]}}, "fermi_level_above_the_conduction_band_bottom_eV": {"300 K": [-0.13, -0.07, 0.0, 0.13], "600 K": [-0.3, -0.18, -0.06, 0.11], "900 K": [-0.5, -0.32, -0.14, 0.08]}, "conductivity_mass_in_electron_masses": {"300 K": [1.5, 1.5, 1.5, 1.4], "600 K": [1.5, 1.5, 1.5, 1.5], "900 K": [1.6, 1.6, 1.6, 1.6]}, "seebeck_mass_in_electron_masses": {"300 K": [2.9, 2.9, 2.8, 2.5], "600 K": [2.6, 2.6, 2.6, 2.4], "900 K": [2.4, 2.4, 2.4, 2.3]}, "highest_power_factor_over_relaxation_time_1e10_W_per_m_K2_s": {"300 K": 13, "600 K": 31, "900 K": 45}, "doping_at_that_power_factor_per_cm3": {"300 K": 3e+20, "600 K": 7e+20, "900 K": 9e+20}, "seebeck_coefficient_at_that_power_factor_microvolt_per_K": {"300 K": -146, "600 K": -154, "900 K": -167}, "gap_of_these_bands_eV": 5.6}, "ground_state": {"method": "r²SCAN", "program": "dft", "energy_above_hull_meV_per_atom": 37, "magnetic_order": "none"}, "notes_on_the_results": {"notes": ["The bands are r²SCAN's, corrected by a fit to HSE06's own levels at 40 k-points. Near the edges the fit misses a point that is left out of it by about 2 meV, on average.", "The bands have a gap of 5.60 eV, against a gap of 4.65 eV in r²SCAN with spin–orbit coupling.", "Within 0.3 eV of their bottom, the conduction bands have minima at the zone-boundary point k = (0, 0.5, 0.5) (one valley, shared by 2 bands). Here k is in the reciprocal axes of the conventional cell. Valleys with a barrier of under 15 meV between them count as one.", "The remaining notes are on the crystal's structure and ground state.", "The crystal lies 37 meV per atom above another structure of this formula, one built by analogy with a form of NiSeO₃, in space group C2/c."], "on_the_method": {"known_error": "In our only tests with gaps over 1 eV in r²SCAN, on three oxides and TiCoSb, whose gaps reach 2.2 eV, it fell short of all 14 measured coefficients, typically by a third."}}, "run_times": {"this_property": ["r²SCAN+SOC single point with band energies, 6 runs (20 atoms, 54 k-points): from 13 s (bands at 5 k-points) to 38 s (bands at 69 k-points) on 16 vCPUs (AMD EPYC), summing to 2.4 min.", "Gaussian-process model of a hybrid's correction to the bands, 3 runs: 1 to 2 s each on 4 vCPUs (AMD EPYC), summing to 5 s.", "HSE06+SOC single point with band energies, 4 runs (20 atoms, 24 k-points, light settings): from 86 s to 2.8 min (both of those: bands at 6 k-points) on 32 vCPUs (AMD EPYC), summing to 7.8 min.", "BoltzTraP2, band interpolation and Boltzmann transport (20 atoms, 12 bands, 171 irreducible k-points): 5 s on 4 vCPUs (AMD EPYC).", "BoltzTraP2, band interpolation and search for valleys (20 atoms, 12 bands, 171 irreducible k-points): 3 s on 4 vCPUs (AMD EPYC).", "Together these used 4.8 vCPU-hours."]}}